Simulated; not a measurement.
{"material": "amorphous Nb₆₁Si₂₆Zr₁₃ oxide", "family": "optical oxide films and glasses", "design": {"base": "Nb", "second": "Si", "second_percent": 26, "third": "Zr", "third_percent": 13, "fourth": null, "fourth_percent": 0}, "nominal_atomic_percent": {"Nb": 18.46, "O": 69.74, "Si": 7.87, "Zr": 3.93}, "method": "One cell of this glass, which learned potentials quenched from the melt and DFT then relaxed. One cell's values scatter about the glass's. Springs kept the hot anions from pairing. So fast a quench leaves more disorder than a real glass has, and the composition may really crystallise or unmix. VASP then calculated the cells in r²SCAN+rVV10 at one k-point, without spin. A learned potential proposes how the ions follow a strain or a field, and directions in which it slides are pinned. That can leave one cell's modulus a fifth too high. The moduli are Voigt's averages, an upper bound. Neighbours are counted within 1.32 times the cation's usual distance to its three nearest anions, and their means are over the cations. The mean bond length averages each kind of bond's median. The formation energy is from the elements' crystals and molecules, with no correction. The electrons' responses are plain r²SCAN's. The spectrum is of independent electrons on a finer mesh, with the empty bands raised by HSE06's shift. Tauc's line is fitted where α is 30,000 to 200,000 per cm, and no gap is given where it ends well below the cells' lowest transitions. The index is at 633 nm, from ε∞ in a finite field, with that spectrum's dispersion.", "check_against_measurements": {"summary": "Against measurements on dense films and bulk glasses of oxides and oxynitrides, this method's mean error, and its root-mean-square error in a change, were: density 1% low and 5% (45 cases); Young's modulus 18% low and 21% (29 cases); index 1% high and 3% (34 cases); dielectric constant κ 3% low and 37% (76 cases); Tauc gap 13% low and 23% (31 cases, and 1 with no value). Over amorphous materials of all sorts, they were 1% high and 2% for 50 bond lengths, and 1% high and 13% for 53 coordination numbers. No formation energy or thermal conductivity was compared.", "properties": {"density": {"bar": "met", "least_change_taken_as_resolved": "12%"}, "Young's modulus": {"bar": "missed, with an error in a change of 21% (23% among films), against a bar of 11% and 64% for predicting no change", "least_change_taken_as_resolved": "26%"}, "refractive index": {"bar": "missed, with an error in a change of 4.1% among films, against a bar of 3.5% and 19% for predicting no change", "least_change_taken_as_resolved": "7%"}, "dielectric constant κ": {"bar": "missed, with an error in a change of 37% (45% among films), against a bar of 15% and 90% for predicting no change", "least_change_taken_as_resolved": "57%"}, "Tauc gap": {"bar": "missed, with an error in a change of 23%, against a bar of 9% and 39% for predicting no change", "least_change_taken_as_resolved": "26%"}, "mean bond length": {"bar": "missed, with an error in a change of 2.7% among films, against a bar of 2% and 22% for predicting no change", "least_change_taken_as_resolved": "4%"}, "mean coordination number": {"bar": "missed, with an error in a change of 13% (15% among films), against a bar of 10% and 69% for predicting no change", "least_change_taken_as_resolved": "17%"}}}, "atoms_in_the_cell": {"Nb": 18, "O": 67, "Si": 7, "Zr": 4}, "density_g_per_cm3": 4.039, "youngs_modulus_gpa": 83.765, "mean_coordination": 5.241, "mean_bond_length_angstrom": 1.905, "formation_energy_ev_per_atom": -2.978, "static_dielectric_constant": 18.996, "refractive_index": 2.031, "tauc_gap_ev": 4.343, "bulk_modulus_gpa": 59.591, "shear_modulus_gpa": 33.09, "electronic_dielectric_constant": 3.941, "hse06_gap_between_levels_at_gamma_ev": 4.364, "failures": [], "structure_from_the_learned_potential": {"cubic_cell_side_angstrom": 11.058, "positions_angstrom": {"Nb": [[3.692, 6.05, 4.374], [10.612, 0.42, 8.25], [2.425, 5.412, 9.366], [4.14, 9.232, 6.341], [9.456, 8.088, 6.972], [8.964, 5.789, 2.464], [4.836, 2.745, 4.319], [8.334, 4.177, 5.178], [6.625, 2.415, 10.229], [6.094, 7.674, 8.25], [10.934, 1.278, 0.87], [2.906, 1.081, 6.965], [10.645, 4.148, 7.553], [0.496, 2.277, 4.36], [2.992, 2.218, 10.41], [0.477, 9.863, 4.542], [8.926, 9.475, 1.864], [3.178, 10.681, 3.537]], "O": [[5.589, 10.594, 0.122], [1.361, 4.826, 7.547], [1.848, 7.047, 8.57], [4.437, 4.373, 3.543], [2.638, 10.522, 5.586], [1.293, 3.601, 3.29], [4.237, 8.225, 7.919], [9.24, 5.144, 0.714], [6.186, 5.979, 7.473], [1.759, 2.079, 5.685], [3.188, 6.27, 10.887], [10.463, 6.442, 6.95], [7.941, 3.738, 9.978], [5.993, 8.688, 6.277], [8.748, 4.291, 6.999], [5.27, 7.032, 3.947], [3.199, 0.294, 10.354], [1.243, 0.494, 3.657], [3.904, 5.174, 5.962], [1.917, 3.827, 10.351], [11.039, 2.467, 8.04], [8.547, 3.859, 3.105], [3.593, 1.51, 3.627], [10.397, 0.431, 5.424], [10.679, 0.529, 10.049], [10.261, 4.763, 9.344], [4.361, 2.414, 6.162], [4.815, 9.975, 4.399], [2.543, 5.958, 2.784], [1.369, 0.231, 7.747], [7.048, 6.018, 2.22], [10.256, 1.777, 2.633], [3.623, 10.46, 1.742], [3.099, 7.726, 5.571], [4.713, 2.639, 10.922], [6.986, 8.588, 2.772], [10.11, 2.788, 0.102], [3.952, 4.873, 8.64], [8.994, 1.144, 7.473], [8.502, 2.139, 4.931], [6.234, 1.856, 3.589], [1.541, 5.681, 4.936], [7.266, 2.179, 0.994], [6.576, 9.42, 9.011], [6.449, 3.939, 5.404], [8.023, 9.709, 0.2], [3.667, 8.809, 10.71], [10.392, 10.512, 1.259], [5.936, 2.886, 8.534], [8.643, 5.867, 4.499], [4.956, 7.464, 1.434], [10.858, 5.721, 2.862], [10.181, 9.324, 3.545], [4.275, 10.892, 7.351], [1.651, 1.653, 0.804], [10.569, 3.542, 5.411], [7.598, 10.987, 5.694], [10.009, 9.681, 7.927], [3.021, 2.175, 8.534], [1.927, 9.195, 3.504], [0.406, 8.595, 5.989], [8.063, 10.82, 2.974], [8.524, 8.469, 5.457], [5.569, 7.066, 9.979], [7.333, 0.756, 9.745], [8.1, 7.58, 8.076], [9.225, 7.627, 1.853]], "Si": [[4.348, 7.376, 11.013], [6.088, 7.247, 2.541], [8.855, 0.886, 5.891], [9.409, 4.125, 10.558], [1.212, 5.25, 3.39], [6.904, 10.323, 10.267], [4.008, 10.284, 0.17]], "Zr": [[8.065, 1.888, 2.749], [1.407, 6.829, 6.638], [6.933, 9.53, 4.62], [5.308, 4.222, 7.197]]}}, "structure_relaxed_by_dft": {"cubic_cell_side_angstrom": 11.077, "positions_angstrom": {"Nb": [[3.698, 6.071, 4.378], [10.65, 0.415, 8.269], [2.414, 5.426, 9.388], [4.142, 9.259, 6.35], [9.475, 8.104, 6.976], [8.984, 5.791, 2.472], [4.851, 2.787, 4.329], [8.335, 4.189, 5.188], [6.631, 2.401, 10.252], [6.105, 7.699, 8.242], [10.963, 1.282, 0.872], [2.932, 1.096, 6.96], [10.668, 4.151, 7.559], [0.475, 2.275, 4.365], [2.991, 2.219, 10.428], [0.483, 9.881, 4.551], [8.919, 9.485, 1.882], [3.182, 10.715, 3.539]], "O": [[5.585, 10.642, 0.091], [1.368, 4.839, 7.557], [1.844, 7.063, 8.579], [4.449, 4.392, 3.516], [2.64, 10.531, 5.603], [1.305, 3.598, 3.31], [4.227, 8.264, 7.927], [9.26, 5.15, 0.719], [6.19, 5.988, 7.475], [1.75, 2.059, 5.687], [3.195, 6.277, 10.898], [10.48, 6.456, 6.965], [7.94, 3.737, 10.01], [6.003, 8.685, 6.297], [8.763, 4.292, 7.003], [5.286, 7.048, 3.958], [3.179, 0.295, 10.362], [1.265, 0.489, 3.649], [3.906, 5.151, 5.945], [1.908, 3.822, 10.346], [11.053, 2.471, 8.057], [8.56, 3.865, 3.12], [3.613, 1.518, 3.671], [10.417, 0.432, 5.419], [10.763, 0.536, 10.075], [10.269, 4.75, 9.358], [4.361, 2.42, 6.177], [4.818, 9.993, 4.416], [2.549, 5.964, 2.798], [1.368, 0.238, 7.732], [7.067, 6.023, 2.235], [10.291, 1.785, 2.664], [3.631, 10.499, 1.743], [3.111, 7.736, 5.572], [4.716, 2.623, 10.943], [7.002, 8.602, 2.779], [10.123, 2.789, 0.117], [3.943, 4.894, 8.647], [9.031, 1.144, 7.481], [8.53, 2.148, 4.945], [6.249, 1.899, 3.59], [1.544, 5.673, 4.953], [7.301, 2.154, 0.993], [6.595, 9.427, 9.027], [6.447, 3.942, 5.418], [8.005, 9.717, 0.223], [3.678, 8.829, 10.741], [10.357, 10.562, 1.268], [5.936, 2.887, 8.562], [8.655, 5.884, 4.51], [4.983, 7.463, 1.426], [10.879, 5.712, 2.879], [10.199, 9.356, 3.551], [4.308, 10.924, 7.352], [1.665, 1.662, 0.825], [10.603, 3.558, 5.427], [7.613, 11.003, 5.709], [10.036, 9.7, 7.926], [3.017, 2.168, 8.539], [1.938, 9.213, 3.514], [0.41, 8.6, 5.988], [8.074, 10.832, 3.01], [8.541, 8.49, 5.459], [5.557, 7.077, 9.967], [7.369, 0.754, 9.754], [8.109, 7.596, 8.063], [9.241, 7.635, 1.884]], "Si": [[4.358, 7.39, 11.024], [6.102, 7.254, 2.548], [8.875, 0.886, 5.901], [9.412, 4.12, 10.579], [1.217, 5.245, 3.408], [6.914, 10.347, 10.279], [4.005, 10.315, 0.165]], "Zr": [[8.086, 1.883, 2.761], [1.41, 6.841, 6.646], [6.94, 9.544, 4.64], [5.304, 4.23, 7.233]]}}, "run_times": ["melt and quench on the learned potential PET-MAD-S 1.6, 6 runs (96 to 103 atoms): 3,852 to 4,677 s each on 4 vCPUs (Intel Xeon).", "r²SCAN+rVV10 relaxation in VASP, 6 runs (96 to 103 atoms): 295 to 585 s each on 16 vCPUs (AMD EPYC, Intel Xeon).", "r²SCAN response to a field in VASP, 4 runs (96 to 99 atoms): 1,365 to 2,463 s each on 16 vCPUs (Intel Xeon).", "r²SCAN+rVV10 force constants in VASP, 4 runs (96 to 99 atoms): 456 to 862 s each on 16 vCPUs (AMD EPYC, Intel Xeon).", "r²SCAN+rVV10 elastic constants in VASP, 6 runs (96 to 103 atoms): 795 to 2,155 s each on 16 vCPUs (AMD EPYC, Intel Xeon).", "HSE06 levels in VASP, 4 runs (96 to 99 atoms): 229 to 238 s each on 16 vCPUs (AMD EPYC, Intel Xeon).", "r²SCAN optical spectrum in VASP, 4 runs (96 to 99 atoms): 619 to 1,046 s each on 16 vCPUs (AMD EPYC, Intel Xeon).", "r²SCAN response to a field in VASP (again, by damped steps, as the Born charges had missed their sum rule) (99 atoms): 2,760 s on 16 vCPUs (Intel Xeon)."]}